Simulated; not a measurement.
{"formula": "FeSe2", "space_group": "Pnnm", "property": "sound speeds, the Debye temperature, and rough estimates of the thermal conductivity", "method": {"name": "Christoffel's equation for sound, starting from the crystal as relaxed in PBE+U (U = 3.5 eV on Fe)", "program": "dft", "run_in": "PBE+U", "by_quantity": ["Debye temperature, longitudinal speed of sound, transverse speed of sound: PBE+U, from the elastic constants"], "in_general": "The elastic constants, from strained cells in the ground state's own method, give the speeds and the Debye temperature. Cahill's model gives the conductivity of a glass, and Slack's formula a rough one for the crystal, with no scattering calculated and the anharmonicity guessed from Poisson's ratio. In our test on 51 measured crystals, with r²SCAN's elastic constants, Slack's was typically off by a factor of 2.6, either way. The ground state's own program gives the stresses. Our own scripts fit the elastic constants to them, and apply the published formulas."}, "structure": {"cell": {"a": 5.162, "b": 6.315, "c": 3.966}, "sites": [["Fe", "2a", 0, 0, 0], ["Se", "4g", 0.185, 0.3829, 0]], "relaxed_in": "PBE+U (U = 3.5 eV on Fe)", "starting_structure": "a measured one from the Crystallography Open Database"}, "values": {"longitudinal_sound_speed_of_a_polycrystal_in_km/s": 4.1, "shear_sound_speed_of_a_polycrystal_in_km/s": 2.27, "Debye_mean_of_the_sound_speeds_in_km/s": 2.48, "highest_sound_speed_in_any_direction_in_km/s": 4.77, "lowest_sound_speed_in_any_direction_in_km/s": 1.82, "acoustic_impedance_of_a_polycrystal_in_MRayl": 22.5, "Debye_temperature_from_the_elastic_constants_in_K": 266, "least_lattice_thermal_conductivity_at_300_K_by_Cahill's_model_in_W/(m_K)": 0.59, "lattice_thermal_conductivity_at_300_K_by_Slack's_formula_in_W/(m_K)": null}, "notes_on_the_results": {"notes": ["Sound, from the elastic constants by the DFT code's PBE+U: in a polycrystal 4.10 km/s lengthwise and 2.27 in shear, from a bulk modulus of 54.7 GPa, a shear modulus of 28.3 GPa and a density of 5.49 g/cm³. Its acoustic impedance is 22.5 MRayl.", "The three waves' speeds in km/s are 4.77, 2.80 and 1.82 along a; 4.43, 2.80 and 1.94 along b; 3.66, 1.94 and 1.82 along c. Over all directions they range from 1.82 to 4.77.", "Debye temperature: 266 K, from a mean speed of 2.48 km/s, which is over the single crystal's directions and weights the slowest waves most.", "Cahill's model gives 0.59 W/(m K) at 300 K for the conductivity that its lattice would have as a glass, which is roughly the least that it could have.", "In PBE+U it is a metal, whose electrons carry and scatter heat, so Slack's estimate is left out."]}, "run_times": {"this_calculation": ["PBE+U relaxation in a fixed cell for the elastic constants, 7 runs (6 atoms, 2,431 k-points, spin-polarised): from 93 s (2 steps) to 17 min (5 steps) on 16 vCPUs, summing to 50 min."]}}